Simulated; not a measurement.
{"formula": "K2USnSe4", "space_group": "P2/m", "property": "effective masses", "method": {"name": "r²SCAN+rVV10 without spin–orbit coupling or phonons, as the bare bands' conductivity masses, averaged over each edge's carriers at 300 K", "program": "The DFT code and BoltzTraP2 26.3.1"}, "notes": ["A carrier's mass is the harmonic mean over directions.", "The distance to the next band is the least at one k-point, among the states within 0.1 eV of the edge.", "The moments are held in their order, which a real crystal may have lost at 300 K. Another order, even of nearly the same energy, can halve or double a heavy mass.", "Values are capped at 50 mₑ. A heavier mass is only rough, and the interpolation's noise can make it far too light.", "In reality an actinide's 5f bands are much changed by spin–orbit coupling and by correlation, which are left out, so the figures for any edge that is made of them are only a rough guide.", "The remaining notes are on the crystal's structure and ground state.", "A partly filled 5f shell has several states in r²SCAN, and a calculation can end in one that is up to 0.1 eV per atom above the lowest, with another gap and another ranking of the magnetic orders.", "The ground state's moments on uranium are the spins alone, without the orbital moments that spin–orbit coupling brings. The real moments on uranium, and their order, may be quite different, or they may vanish.", "r²SCAN puts the filled 5f levels of uranium too high and the empty ones too low, so the real gap may be much wider than r²SCAN's.", "With spin–orbit coupling a gap in r²SCAN+rVV10 is usually too narrow, so it needn't be nearer the real one than the gap without.", "r²SCAN+rVV10 can choose the wrong magnetic order, or give one to a crystal that really has none."], "caution": "Some of these results are doubtful; see the notes after them.", "values": {"electron_mass_mₑ": 7.8, "electron_masses_by_direction_mₑ": {"along b": 3.1, "along c": 17, "normal to the bc plane": "over 50"}, "electron_density_of_states_mass_mₑ": 5.5, "effective_density_of_conduction_states_at_300_K_per_cm3": 3.3e+20, "distance_to_the_next_conduction_band_of_its_spin_eV": 0.12, "hole_mass_mₑ": 1.9, "hole_masses_by_direction_mₑ": {"along b": 0.64, "at 2° from c": "over 50", "at 2° from the normal to the bc plane": "over 50"}, "hole_density_of_states_mass_mₑ": 4.7, "effective_density_of_valence_states_at_300_K_per_cm3": 2.5e+20, "distance_to_the_next_valence_band_of_its_spin_eV": 0.16}, "structure": {"cell": {"a": 7.511, "b": 4.288, "c": 7.8, "beta": 107.84}, "sites": [["K", "1a", 0, 0, 0], ["K", "1e", 0.5, 0.5, 0], ["U", "1f", 0, 0.5, 0.5], ["Sn", "1g", 0.5, 0, 0.5], ["Se", "2m", 0.2252, 0, 0.7076], ["Se", "2n", 0.2445, 0.5, 0.2916]], "relaxed_in": "r²SCAN+rVV10", "starting_structure": "a calculated one from the Alexandria database"}, "ground_state": {"method": "r²SCAN+rVV10", "program": "dft", "energy_above_hull_meV_per_atom": 6, "magnetic_order": "antiferromagnetic"}, "notes_on_the_results": {"notes": ["Electrons: 3.10 mₑ along b, 16.9 along c and 1000 normal to the bc plane, with a harmonic mean of 7.83. Their density-of-states mass, with all bands and valleys, is 5.52 mₑ. At the edge's own wavevector, the next band of its spin lies 0.19 eV higher. Among the states within 0.1 eV of the edge, that vertical distance falls to about 0.12 eV.", "Holes: 0.64 mₑ along b, 160 at 2° from c and over 1700 at 2° from the normal to the bc plane, with a harmonic mean of 1.92. Their density-of-states mass, with all bands and valleys, is 4.66 mₑ. At the edge's own wavevector, the next band of its spin lies 0.19 eV lower. Among the states within 0.1 eV of the edge, that vertical distance falls to about 0.16 eV.", "The gap of these bands, 0.67 eV, is well under HSE06's, 1.61, so their edges may be other states than the real ones, or have other shapes.", "The magnetic cell is twice as large as the crystal's primitive cell. That folds the bands, so the next band can be the same one, brought from another wavevector."], "on_the_method": {"known_error": "We have no test on magnets or on bands as narrow as its electrons', whose masses depend strongly on the functional, and whose real carriers often hop as small polarons."}}, "run_times": {"this_property": ["r²SCAN+rVV10 single point with band energies, 5 runs (16 atoms, 80 k-points, spin-polarised): from 72 s (bands at 39 k-points) to 3.6 min (bands at 320 k-points) on 16 vCPUs (Intel Xeon), summing to 11 min.", "BoltzTraP2, band interpolation and Boltzmann transport (16 atoms, 12 bands, 429 irreducible k-points): 5 s on 4 vCPUs (AMD EPYC).", "Together these used 2.9 vCPU-hours."]}}